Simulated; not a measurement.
{"defect": "interstitial H", "place": "1.8 Å into the amorphous SiO₂ from interface 1, the Ga face, (0001), of GaN under SiO₂", "stack": "SiO₂ on the polar faces of GaN", "series": ["interstitial H in a stack of SiO₂ on the polar faces of GaN, by its depth at interface 1, the Ga face, (0001), of GaN under SiO₂"], "model": "The clean cell has 266 atoms and is 11.5 × 11.5 Å in the plane. It repeats 12 Å of GaN and 13 Å of amorphous SiO₂, with no vacuum. In the plane the GaN has r²SCAN's lattice constant (a = 3.184 Å). The film is one small, fully bonded network of about 2.3 g/cm³, which stands in for the glass. Interface 1 has 12 Ga–O bonds to the film. Interface 2 has seven N–Si and four N–Ga bonds to the film, with four Ga atoms in the film beside it. Both faces' bonding was chosen by counting electrons, to fill every bond and to offset the crystal's polarisation. The cell has one threefold Ga atom and three threefold O atoms. The cell is one of 48 networks that were annealed by switching bonds under a model of springs, with six H atoms on chosen sorts of site. The learned potential PET-MAD relaxed the lowest, and r²SCAN chose among eight for a low energy, a clean gap, a small field in the channel and a usual density. The cell was aged until 47 anneals and pushes with PET-MAD proposed nothing that r²SCAN put 0.01 eV lower. r²SCAN then relaxed its atoms and its period. A real interface has many local structures, and this is only one.", "method": "Plane-wave PAW DFT in our DFT code, with waves that fade out about a cutoff of 510 eV and end at 561, the one k-point (¼, ¼, ¼) and 0.01 eV of Gaussian smearing. The meta-GGA r²SCAN and the screened hybrid HSE06 each relaxed all the atoms, at a fixed lattice. The learned potential PET-MAD, which knows no charge, relaxed 70 starts near this site and proposed 22 forms. Rough neutral single points, and then the relaxed states' orbitals, suggested which charges could be stable with the Fermi level between about -1.1 and 4.8 eV on HSE06's scale below. No charge past ±4 was tried, nor past ±2 in a cell that differs from the clean one only by an O atom or an added H. r²SCAN relaxed the likeliest forms, and some that were built by rule, with the charge +1, 0 or −1. In each charge that it held, it also relaxed any new form among the lowest two that another learned potential found from those forms and 32 or more distortions. That search had two rounds, whose starts and forms are counted together, repeats included. The second had more and other distortions, and handed up to twice as many forms to r²SCAN. HSE06 relaxed the lowest of them and further starts, with the charge +1, 0 or −1. Each charge's lowest state was then solved again, in every functional, with a free spin and a search for lower electronic states. A charge counts only if it stays at the defect. Its periodic images are removed by this study's own solution of Komsa and Pasquarello's model, with a Gaussian charge and a fitted dipole between layers of calculated permittivity, lined up at the far atoms. As a check, HSE06 relaxed each state again in a cell of twice the area, without that search. A layer's band edges are calculated apart, in the same functional on a k-mesh, and lined up by the potential at its inner atoms. They are the bulk material's, and lack a thin layer's confinement, though a monolayer's are those of the lone sheet. A crystal's have r²SCAN's shift from spin–orbit coupling, which nothing else has, and a glass's lie in the tails of its bands. No energy has vibrations or temperature.", "known_errors": "Against 10 measured levels of dangling bonds at Si and SiC under SiO₂, HSE06 was 0.58 eV off on average (28% of the gap). That failed our check, as it did no better between like cases than predicting no change. On Si its +1/0 levels were on average 0.31 eV too low (28%), and its 0/−1 levels 0.13 eV too high (12%). On SiC those of a C adatom over a second-layer C, which may not be the measured centre, were 2.01 eV too high (62%). On the hollow site, which was tried afterwards, its +1/0 level was 0.43 eV too low (13%), and its 0/−1 level 0.92 eV too high (28%). Against 46 measured levels of main-group defects in bulk crystals, placed in the middle of such stacks' channels, HSE06 gave a value for 43, and was 0.13 eV off on average (7% of the gap). That missed our marks, but beat predicting no change between like cases. Against 24 measured levels of transition metals placed likewise, HSE06 was 0.18 eV off on average (13% of the gap). That passed our check. Against 9 measured levels in insulators, which are less surely assigned, HSE06 gave a value for 7, and was 0.54 eV off on average (8% of the insulator's calculated gap), mostly too low. That missed our marks, but beat predicting no change between like cases. Against 36 measured valence offsets at insulators, HSE06 was 0.73 eV off on average (36% of their size), mostly too low. That missed our marks, but beat predicting no change between like cases. HSE06's isotropic hyperfine couplings were a median of 22% from 9 measured ones. That missed our marks, but beat predicting no change between like cases. This stack's HSE06 barrier for holes from GaN into amorphous SiO₂, at its (0001) face, is 1.16 eV (53%) under the median of 4 laboratories' measurements, which span 1.4 eV. This stack's HSE06 barrier for holes from GaN into amorphous SiO₂, at its (000-1) face, is 1.60 eV (60%) under the median of 2 laboratories' measurements, which span 1.1 eV. This stack's HSE06 barrier for electrons from GaN into amorphous SiO₂, at its (0001) face, is 0.31 eV (11%) over one laboratory's measurement. This stack's HSE06 barrier for electrons from GaN into amorphous SiO₂, at its (000-1) face, is 1.10 eV (52%) over one laboratory's measurement. A 4×4 k-mesh moved r²SCAN's formation energies of seven defects by up to 0.03 eV (about 1%) in a stack on Si that is 12 Å wide, and a Si vacancy's by 0.18 eV (about 5%) in one of 11 Å. The search for forms had one round unless the method says two, and it can miss a lower one, above all in a glass. After one round, a harder search put some charge over 0.1 eV lower in r²SCAN in 18 of 70 random defects, by 0.55 eV on average (19% of those formation energies) and up to 1.3. After two, a third round did so in 8 of 50 others, by 0.47 eV on average (23% of those formation energies) and up to 1.0. A state with fewer than two unpaired electrons had our DFT code's light search for lower electronic states, and its standard one lowered none of 180 such states. In 139 defects, VASP's r²SCAN levels on the same structures differed by 0.02 eV on average (0.8% of the first layer's HSE06 gap).", "notes": ["In HSE06 these atoms have left their sites in the clean stack, by up to 1.8 Å: in charge 0 and −1, O153 and O243. The energies and levels of such a charge include that rearrangement.", "In HSE06's charge 0 the H is no atom or hydride, but still a proton on an anion, and each electron beyond charge +1 lies on the stack's own atoms beside it.", "The defect may have further levels in its own layer's wider gap, since a charge whose orbital lies in the bands of GaN can't be kept on it here.", "In charge +1 it lies 2.9 Å into the amorphous SiO₂ from interface 1, the Ga face, (0001), of GaN under SiO₂.", "At a level outside the gap of GaN, one of the two charges would in time give its carrier to those bands. It stays at the defect here, since this thin cell's gap is wider or its own atoms hold it."], "conventions": "Edges, levels and orbitals count from each functional's own valence edge of GaN, where that layer comes nearest to the defect. A formation energy has the Fermi level there, and exchanges atoms with H₂ molecules. Atoms keep their numbers in the clean stack. The near atoms' places count from the defect's centre, with z across the layers. Each is at its periodic image nearest that, so a bond may cross the cell's edge. An IAO charge is an atom's charge in our DFT code's intrinsic atomic orbitals. A distortion includes any shift of whole layers against each other, which so small a cell can exaggerate.", "band_edges_eV": {"HSE06": {"GaN": {"valence": 0.0, "conduction": 3.21}, "amorphous SiO₂": {"valence": -1.05, "conduction": 6.43}}, "HISS": {"GaN": {"valence": 0.0, "conduction": 4.06}, "amorphous SiO₂": {"valence": -1.33, "conduction": 7.21}}, "TASK": {"GaN": {"valence": 0.0, "conduction": 3.11}, "amorphous SiO₂": {"valence": -0.92, "conduction": 7.57}}, "r²SCAN": {"GaN": {"valence": 0.0, "conduction": 2.36}, "amorphous SiO₂": {"valence": -0.76, "conduction": 5.6}}, "G₀W₀ from HSE06, in the bulk crystal, on HSE06's scale, with no like correction to the defect's levels": {"known_error": "G₀W₀'s edges aren't shown to be better than the hybrids'. It has no vertex terms or vibrations, its gap of Si is 1.41 eV, or 26% over the 1.12 measured at room temperature, and a start from r²SCAN made seven crystals' gaps 6 to 15% narrower.", "GaN": {"valence": -0.8, "conduction": 3.11}}}, "lowest held charges as the Fermi level rises through the gap of GaN": {"HSE06": ["+1", "−1"], "HISS": ["+1", "−1"], "TASK": ["+1", "−1"], "r²SCAN": ["+1", "−1"]}, "charge_transition_levels": [{"charges": "+1/0", "eV": {"HSE06": 3.39, "HISS": 3.97, "TASK": 2.91, "r²SCAN": 2.71}, "against GaN": {"over the conduction edge": ["HSE06", "r²SCAN"], "in the gap": ["HISS", "TASK"]}, "in_HSE06": {"both_charges_can_be_the_lowest": false, "mass_weighted_distortion_angstrom_root_u": 15.7, "note": "The two charges differ in their bonds, so the distortion and any relaxation energy include that rebonding, which may have a barrier.", "from the edges of GaN, eV": {"over_valence": 3.39, "under_conduction": -0.18}, "from the edges of amorphous SiO₂, eV": {"over_valence": 4.44, "under_conduction": 3.03}, "at the fixed atoms of charge 0": {"vertical_level_eV": 1.01, "relaxation_energy_eV": 2.39}, "eV in a cell of twice the area": 3.36}}, {"charges": "+1/−1", "eV": {"HSE06": 2.53, "HISS": 3.0, "TASK": 1.9, "r²SCAN": 1.89}, "against GaN": {"in the gap": ["HSE06", "HISS", "TASK", "r²SCAN"]}, "in_HSE06": {"both_charges_can_be_the_lowest": true, "mass_weighted_distortion_angstrom_root_u": 15.7, "note": "The two charges differ in their bonds, so the distortion and any relaxation energy include that rebonding, which may have a barrier.", "from the edges of GaN, eV": {"over_valence": 2.53, "under_conduction": 0.69}, "from the edges of amorphous SiO₂, eV": {"over_valence": 3.57, "under_conduction": 3.9}, "eV in a cell of twice the area": 2.51}}, {"charges": "0/−1", "eV": {"HSE06": 1.66, "HISS": 2.03, "TASK": 0.9, "r²SCAN": 1.07}, "against GaN": {"in the gap": ["HSE06", "HISS", "TASK", "r²SCAN"]}, "in_HSE06": {"both_charges_can_be_the_lowest": false, "mass_weighted_distortion_angstrom_root_u": 2.9, "note": "The two charges differ in their bonds, so the distortion and any relaxation energy include that rebonding, which may have a barrier.", "from the edges of GaN, eV": {"over_valence": 1.66, "under_conduction": 1.55}, "from the edges of amorphous SiO₂, eV": {"over_valence": 2.7, "under_conduction": 4.77}, "eV in a cell of twice the area": 1.67}}], "U = E(q+1) + E(q−1) − 2E(q), in eV, by q": {"0": {"HSE06": -1.74, "HISS": -1.94, "TASK": -2.01, "r²SCAN": -1.64}}, "agreement_of_the_functionals": {"formation_energies_of_one_sign": "3 of 3"}, "run_times": ["r²SCAN relaxation in our DFT code, 27 runs (266 to 267 atoms): 59 to 1,761 s each on 16 vCPUs (AMD EPYC, AMD EPYC 9755, Intel Xeon, Intel Xeon 6975P-C, Intel Xeon Platinum 8488C).", "search of the defect's forms with the learned potential PET-MAD, 2 runs (267 atoms): 397 to 476 s each on 16 vCPUs (AMD EPYC, Intel Xeon).", "r²SCAN single point with a search for lower states in our DFT code, 4 runs (266 to 267 atoms): 203 to 488 s each on 16 vCPUs (AMD EPYC, AMD EPYC 9755).", "r²SCAN rough single points on the proposed forms in our DFT code, 6 runs (267 atoms): 92 to 145 s each on 16 vCPUs (AMD EPYC, Intel Xeon, Intel Xeon 6975P-C).", "relaxations with a learned potential, and not DFT, 6 runs (267 atoms): 9 to 20 s each on one shared H100.", "HSE06 relaxation in our DFT code, 4 runs (266 to 267 atoms): 371 to 544 s each on 16 vCPUs (AMD EPYC, AMD EPYC 9755, Intel Xeon).", "HSE06 single point with a search for lower states in our DFT code (266 atoms): 41 s on one H200.", "HSE06 relaxation in our DFT code (267 atoms): 691 s on 32 vCPUs (AMD EPYC).", "HSE06 single point with a search for lower states in our DFT code, 5 runs (267 atoms): 879 to 2,121 s each on 32 vCPUs (AMD EPYC, Intel Xeon).", "HISS single point with a search for lower states in our DFT code, 3 runs (267 atoms): 987 to 1,878 s each on 32 vCPUs (AMD EPYC, Intel Xeon).", "HISS single point with a search for lower states in our DFT code (266 atoms): 93 s on one H200.", "TASK single point with a search for lower states in our DFT code, 4 runs (266 to 267 atoms): 142 to 397 s each on 16 vCPUs (AMD EPYC, Intel Xeon).", "HSE06 relaxation in our DFT code (532 atoms): 36 s on one H200.", "HSE06 relaxation in our DFT code, 3 runs (533 atoms): 44 to 90 s each on one H100."]}